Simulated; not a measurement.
{"formula": "Ba2HfO4", "space_group": "Pbam", "property": "lattice thermal conductivity", "of": {"temperature_K": 300}, "method": {"name": "harmonic phonons by finite displacements in r²SCAN", "program": "Our DFT code for the forces and phonopy 4.13 for the interpolation, with our own scripts for the force constants and sums", "known_error": "In our tests of r²SCAN, 11 of 136 crystals with a measured structure had an imaginary mode, and in 7 crystals whose lowest mode was at 20i to 73i cm⁻¹, VASP's lay within 9 cm⁻¹ of it."}, "notes": ["The values leave out spin–orbit coupling.", "The remaining notes are on the crystal's structure and ground state.", "The gap in r²SCAN is typically 20 to 30% too narrow, by our tests."], "caution": "Some of these results are doubtful; see the notes after them.", "values": {"conductivity_W_per_m_K": null}, "structure": {"cell": {"a": 6.434, "b": 10.695, "c": 3.423}, "sites": [["Ba", "4g", 0.0623, 0.3229, 0], ["Hf", "2b", 0, 0, 0.5], ["O", "4g", 0.1966, 0.0477, 0], ["O", "4h", 0.1274, 0.8236, 0.5]], "relaxed_in": "r²SCAN", "starting_structure": "a guess, made by putting other elements into a known structure and scaling its cell"}, "ground_state": {"method": "r²SCAN", "program": "our DFT code", "energy_above_hull_meV_per_atom": 143, "magnetic_order": "none"}, "notes_on_the_results": {"notes": ["No conductivity was calculated, since the Boltzmann equation needs every phonon to be real.", "There are imaginary modes at 4 of the 8 wavevectors that were calculated. The lowest calculated mode is 32i cm⁻¹ at Γ. It has 62% of its kinetic energy on Hf, 19% on Ba and 18% on O, and moves the atoms mostly along c. O moves furthest. So the crystal would distort at 0 K, unless zero-point motion prevents it. Heat can make such a structure stable, which harmonic phonons can't show.", "The remaining notes are on the crystal's structure and ground state.", "The crystal lies 143 meV per atom above another structure of this formula, one from the Materials Project in space group I4/mmm."]}, "run_times": {"this_property": ["Our DFT code, r²SCAN single point (14 atoms, 96 k-points): 24 s on 4 vCPUs (AMD EPYC).", "Our DFT code, r²SCAN single point, 62 runs: from 11 s (14 atoms, 96 k-points) to 29 s (28 atoms, 48 k-points) on 16 vCPUs (AMD EPYC), summing to 22 min.", "Our DFT code, r²SCAN DFPT permittivity and Born charges with their ground state (14 atoms, 48 k-points, further k-points of its own for the field's response): 17 s on 16 vCPUs (AMD EPYC).", "phonopy, phonon spectrum and thermal properties from given force constants (14 atoms): 3 s on 4 vCPUs (AMD EPYC).", "phonopy, phonon density of states from given force constants (14 atoms): 2 s on 4 vCPUs (AMD EPYC).", "Together these used 6.0 vCPU-hours."]}}